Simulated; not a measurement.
{"formula": "Ba6BiB3S12", "space_group": "P2_1/c", "property": "relaxed structure and ground state", "method": {"name": "r²SCAN+D3", "program": "dft", "in_general": "The crystal is relaxed with density functional theory in a plane-wave PAW code, using r²SCAN+D3, with spin. That is r²SCAN, a meta-GGA functional, with the D3(BJ) correction for dispersion forces. DFT starts from a learned potential's guess (PET-MAD or PET-OMat) where that lies near the starting structure, and from the starting structure too where the guess goes far. A few collinear magnetic orders are tried wherever a moment survives, and the relaxation keeps the starting symmetry unless such an order lowers it. All this is at 0 K, for perfectly ordered crystals, without zero-point energy, spin–orbit coupling or a Hubbard U. D3 adds an attraction between pairs of atoms, whose strength goes by their elements and their numbers of neighbours. It is used with Becke–Johnson damping and without its three-body term. D4 has one, but its pair terms differ too, since they depend on charges and have other fitted numbers. In the binding between layers, chains or molecules, that difference outweighed the triples in about half of 38 crystals that we compared. For some elements the pairs' strength can change abruptly with the number of neighbours, which put steps of up to 75 meV per atom in the energies of their measured crystals as we scaled the cells. Such steps turned up with Cr, Mn, Fe, Co, Ni, Ge, Mo, Tc, Ru, Pd, In, Sn, W, Re, Tl and Pb, though seldom with some of them.", "caveats": ["Spin–orbit coupling, which is left out, may narrow this gap. In our tests on 266 insulators with bismuth, pooled over methods from PBE and r²SCAN to hybrids and G₀W₀, it took 0.45 eV off the gap in the median, and up to 1.7."]}, "structure": {"cell": {"a": 12.906, "b": 21.126, "c": 8.374, "beta": 101.62}, "sites": [["Ba", "4e", 0.0117, 0.1579, 0.3682], ["Ba", "4e", 0.109, 0.6325, 0.6605], ["Ba", "4e", 0.2637, 0.0822, 0.0635], ["Ba", "4e", 0.2692, 0.0123, 0.5522], ["Ba", "4e", 0.3677, 0.638, 0.4066], ["Ba", "4e", 0.4852, 0.6663, 0.972], ["Bi", "4e", 0.2603, 0.2456, 0.7387], ["B", "4e", 0.0571, 0.0062, 0.7693], ["B", "4e", 0.237, 0.7204, 0.0292], ["B", "4e", 0.4713, 0.5315, 0.7339], ["S", "4e", 0.0784, 0.0184, 0.2406], ["S", "4e", 0.0929, 0.0852, 0.7099], ["S", "4e", 0.1099, 0.2049, 0.0254], ["S", "4e", 0.1347, 0.7374, 0.3937], ["S", "4e", 0.1648, 0.5477, 0.3486], ["S", "4e", 0.2292, 0.6348, 0.0338], ["S", "4e", 0.2631, 0.1531, 0.4217], ["S", "4e", 0.3368, 0.5569, 0.7322], ["S", "4e", 0.3471, 0.7405, 0.6612], ["S", "4e", 0.4088, 0.2061, 0.1139], ["S", "4e", 0.4342, 0.0885, 0.8152], ["S", "4e", 0.494, 0.5494, 0.2066]], "relaxed_in": "r²SCAN+D3", "starting_structure": "a measured one from the Crystallography Open Database", "before_relaxation": {"space_group": "P2_1/c", "cell": {"a": 12.946, "b": 21.17, "c": 8.421, "beta": 101.69}, "sites": [["Ba", "4e", 0.0121, 0.1581, 0.3697], ["Ba", "4e", 0.1096, 0.6322, 0.659], ["Ba", "4e", 0.2637, 0.0824, 0.0614], ["Ba", "4e", 0.2684, 0.012, 0.5496], ["Ba", "4e", 0.369, 0.6377, 0.4052], ["Ba", "4e", 0.4862, 0.6665, 0.9697], ["Bi", "4e", 0.26, 0.247, 0.738], ["B", "4e", 0.057, 0.0057, 0.7698], ["B", "4e", 0.2371, 0.7207, 0.0279], ["B", "4e", 0.472, 0.5306, 0.7349], ["S", "4e", 0.0785, 0.0187, 0.2383], ["S", "4e", 0.0923, 0.0848, 0.7096], ["S", "4e", 0.1096, 0.2049, 0.0266], ["S", "4e", 0.135, 0.7372, 0.3934], ["S", "4e", 0.1645, 0.5486, 0.3459], ["S", "4e", 0.2303, 0.6353, 0.0316], ["S", "4e", 0.2629, 0.1525, 0.4189], ["S", "4e", 0.3371, 0.5563, 0.7297], ["S", "4e", 0.3468, 0.74, 0.659], ["S", "4e", 0.4086, 0.206, 0.1158], ["S", "4e", 0.4334, 0.0874, 0.8146], ["S", "4e", 0.4934, 0.5497, 0.2036]]}}, "values": {"volume_Å3_per_atom": 25.41, "density_g_per_cm3": 4.31, "formation_energy_eV_per_atom": -1.673, "band_gap_eV": 2.9, "least_direct_gap_eV": 2.9, "magnetic_order": "none"}, "measured": ["The calculation began from the structure of COD 4342933 (Li et al., Inorganic Chemistry, 2015, doi:10.1021/acs.inorgchem.5b00189)."], "notes_on_the_results": {"notes": ["Relaxed Ba₆BiB₃S₁₂: space group P2_1/c, 88 atoms in the primitive cell, 25.41 Å³ per atom, 4.31 g/cm³", "Neighbours: Ba1 has 9 S at 3.09 to 3.73 Å. Ba2 has 9 S (8 at 3.18 to 3.36 and 1 at 3.83 Å) [1 more S at 4.43 Å]. Ba3 and Ba6 have 9 S at 3.14 to 3.56 Å. Ba4 has 8 S at 3.15 to 3.32 Å. Ba5 has 9 S at 3.09 to 3.65 Å. Bi has 4 S (3 at 2.57 to 2.63 and 1 at 3.30 Å) [BiS₃ trigonal pyramid; 2 more S at 3.44 to 3.48 Å]. B1, B2 and B3 have 3 S at 1.79 to 1.83 Å. S1, S2, S11 and S12 have 1 B at 1.81 to 1.83 Å and 4 Ba at 3.14 to 3.40 Å. S3 and S10 have 1 Bi at 2.57 to 2.58 Å and 4 Ba at 3.17 to 3.56 Å. S4, S5, S6 and S8 have 1 B at 1.79 to 1.82 Å and 5 Ba at 3.09 to 3.73 Å. S7 has 2 Bi at 2.63 and 3.30 Å and 4 Ba at 3.16 to 3.35 Å. S9 has 1 B at 1.81 Å and 5 Ba (4 at 3.09 to 3.27 and 1 at 3.83 Å). The shortest Ba–B distance is 3.46 Å and Ba–Bi 3.93 Å.", "DFT ends in this structure both from the starting structure and from a learned potential's guess.", "Formation energy: −1.673 eV per atom, from bcc Ba (space group Im-3m), rhombohedral Bi (space group R-3m), α-rhombohedral B (space group R-3m) and orthorhombic S₈ (space group Fddd).", "Magnetism: no moments survive from a start with parallel spins.", "Band gap (r²SCAN+D3): 2.90 eV, direct, at a point near k = (0.05, 0, −0.1). The valence bands are as high at a point near k = (0.09, 0, −0.27), to within 0.01 eV. Spin–orbit coupling, which is left out, may narrow this gap. In our tests on 266 insulators with bismuth, pooled over methods from PBE and r²SCAN to hybrids and G₀W₀, it took 0.45 eV off the gap in the median, and up to 1.7. Here k is in the reciprocal axes of the conventional cell."]}, "run_times": {"this_calculation": ["The learned potential PET-MAD, first guess at the structure, which DFT may not use (88 atoms): 37 s on 4 vCPUs (AMD EPYC).", "r²SCAN+D3 single point, 3 runs (88 atoms): from 55 s (6 k-points, spin-polarised) to 79 s (24 k-points) on 16 vCPUs, summing to 3.5 min.", "r²SCAN+D3 relaxation, 2 runs (88 atoms): 77 s (4 k-points, 6 steps) and 91 s (6 k-points, 7 steps) on 16 vCPUs.", "r²SCAN+D3 single point with band energies, 3 runs (88 atoms, 6 k-points): from 77 s (bands at 34 k-points) to 3.0 min (bands at 48 k-points) on 16 vCPUs, summing to 7.2 min.", "s-dftd3, D3 dispersion energies at several volumes (88 atoms): 2 s on 4 vCPUs (AMD EPYC).", "Together these used 3.7 vCPU-hours."]}}